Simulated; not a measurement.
{"formula": "Cu2In2O5", "space_group": "Pna2_1", "property": "lattice thermal conductivity", "of": {"temperature_K": 600}, "method": {"name": "the phonons' Boltzmann equation with three-phonon, four-phonon and isotope scattering but none by spins, and wave-like tunnelling between branches, on forces from r²SCAN", "program": "The DFT code, phono3py 4.13 and FourPhonon 1.3, with our own scripts for the force constants", "known_error": "Our test against measurement left out runs that failed such a check."}, "notes": ["The forces are those of the antiferromagnetic state that was calculated, at 0 K. Heat that the spins carry is left out, and so is their scattering of phonons. That scattering would lower the lattice's part, above all where the spins are disordered. In our test at 300 K, MnF₂, MnO and MnTe, and NiO and Fe₂O₃ with a U, came out at 0.7 to 1.4 times their measured conductivities, but Cr₂O₃ at 3.4 times.", "An element's sites are numbered in the order in which the structure lists them.", "Wavevectors q are in the reciprocal axes of the conventional cell.", "The remaining notes are on the crystal's structure and ground state.", "r²SCAN can choose the wrong magnetic order, or give one to a crystal that really has none."], "caution": "Some of these results are doubtful; see the notes after them.", "structure": {"cell": {"a": 10.577, "b": 3.296, "c": 12.3}, "sites": [["Cu", "4a", 0.0095, 0.1627, 0], ["Cu", "4a", 0.24, 0.3471, 0.1062], ["In", "4a", 0.0384, 0.291, 0.7181], ["In", "4a", 0.2116, 0.2888, 0.3885], ["O", "4a", 0.071, 0.2112, 0.1503], ["O", "4a", 0.0775, 0.7758, 0.3594], ["O", "4a", 0.1244, 0.1897, 0.5528], ["O", "4a", 0.1724, 0.7915, 0.7467], ["O", "4a", 0.1787, 0.2955, 0.9557]], "relaxed_in": "r²SCAN", "starting_structure": "a measured one from the Crystallography Open Database"}, "values": {"conductivity_W_per_m_K": null}, "ground_state": {"method": "r²SCAN", "program": "dft", "energy_above_hull_meV_per_atom": 25, "magnetic_order": "antiferromagnetic"}, "notes_on_the_results": {"notes": ["The conductivity isn't settled, since the mesh of phonons is too coarse for it.", "The solution itself came to 5.37 W/(m K), as a mean over directions. That and the figures below may be far off, and count as no values. The force constants were fitted to the forces in 70 randomly displaced supercells, with Born charges found by perturbation theory with PBEsol+U, on the crystal as relaxed in that, with a U of 7 eV on Cu.", "By direction, the solution came to 4.44 W/(m K) along a, 6.51 along b and 5.14 along c.", "The heat capacity is 3.27 MJ/(m³ K). In displacements as large as classical thermal motion's, the cubic forces are 25% of the harmonic ones. The strongest bonds set that figure, which says little of a loosely held atom. Over all the modes, most of which carry little heat, the phonons' widths are on average 3.1% of their frequencies. Four-phonon collisions make 8% of the scattering of those that carry the heat.", "Half of the heat is carried by phonons below 54 cm⁻¹, and nine tenths below 139, in a spectrum that reaches 633. Half is carried by free paths of over 49 nm, in modes that hold 0.52% of the heat capacity. Half is carried by phonons that are faster than 2.7 km/s, and half by those that live longer than 14 ps. These medians follow whichever modes still carry the heat, so more scattering can raise them.", "By frequency, in steps of 25 cm⁻¹ from zero, the shares of the heat are 9, 39, 24, 11, 5, 4, 3, 1 and 1%, with 4% above 225. By branch, counted from the lowest at each wavevector, the first 6 carry 25, 25, 12, 6, 6 and 2%, and the other 102 together 24%.", "These are the 8 modes with the largest shares of the heat on this mesh of 117 wavevectors, each with its number of equivalent wavevectors, its frequency, speed and lifetime, and their joint share: branch 3 at q = (0, 1/13, 0), ×2, 43 cm⁻¹, 5.2 km/s, 39 ps, 5.4%; branch 2 at q = (0, 1/13, 0), ×2, 22 cm⁻¹, 2.8 km/s, 120 ps, 4.7%; branch 2 at q = (1/3, 1/13, 1/3), ×8, 49 cm⁻¹, 2.8 km/s, 27 ps, 4.5%; branch 1 at q = (0, 0, 1/3), ×2, 26 cm⁻¹, 2.8 km/s, 85 ps, 4.5%; branch 1 at q = (1/3, 1/13, 0), ×4, 40 cm⁻¹, 3.1 km/s, 32 ps, 3.9%; branch 5 at q = (0, 1/13, 1/3), ×4, 67 cm⁻¹, 4.4 km/s, 13 ps, 2.8%; branch 1 at q = (1/3, 1/13, 1/3), ×8, 46 cm⁻¹, 2.9 km/s, 15 ps, 2.5%; branch 1 at q = (0, 1/13, 1/3), ×4, 35 cm⁻¹, 3.1 km/s, 24 ps, 2.4%. The modes nearest Γ also stand for the longer waves that the mesh misses, so their shares, and those of the lowest frequencies, depend on the mesh.", "It would be 8% higher without four-phonon scattering, the same with one isotope of each element, and the same by relaxation times, which treat every collision as resisting the flow. Tunnelling between modes gives 13% of it, or 0.68 W/(m K), which is left out of the shares of the heat above. Our own correction for the longest sound waves, which phono3py's mesh samples poorly, gives 17% of the conductivity. In grains of 100 nm, whose walls scatter every phonon, it is 3.65 W/(m K), or 68% as much. That includes 0.68 W/(m K) of tunnelling, which was calculated again with the walls' scattering added to the modes' widths. Of the heat in those grains, tunnelling aside, half is carried below 67 cm⁻¹ and nine tenths below 170, and the lowest three branches carry 48%. With tunnelling, the conductivity within such a grain is 3.28 W/(m K) along a, 4.24 along b and 3.43 along c. Tunnelling isn't calculated again for the mean values without four-phonon scattering and with one isotope of each element, but is held at 0.68 W/(m K).", "By the fitted force constants, the lowest optical mode at Γ is 67 cm⁻¹, moving the atoms mostly along b, with 53% of its kinetic energy on In (43% on In2 and 10% on In1), 34% on Cu (20% on Cu1 and 14% on Cu2) and 13% on O; and the lowest mode of the waves that double the cell, at q = (1/2, 0, 0), is 35 cm⁻¹, moving the atoms mostly along b, with 55% of its kinetic energy on In (28% on In1 and 27% on In2), 27% on Cu (14% on Cu1 and 13% on Cu2) and 18% on O. Under 40 cm⁻¹ the fit can be off by tens of cm⁻¹, and can hide a weak instability. A mode can be low because its atoms are heavy, so these shares needn't show which atom is held most loosely.", "A separate calculation of its harmonic spectrum, by frozen waves, found no imaginary mode at its own wavevectors.", "The remaining notes are on the crystal's structure and ground state.", "Without a U, the gap in r²SCAN of a compound with moments on an open d shell can be several times too narrow."]}, "run_times": {"this_property": ["Drawing of randomly displaced supercells: 4 s on 4 vCPUs (Intel Xeon).", "r²SCAN single point, 74 runs (spin-polarised): from 41 s (108 atoms, 2×2×2 k-mesh) to 5.0 min (180 atoms, 2×2×2 k-mesh) on 16 vCPUs (AMD EPYC), summing to 2.7 h.", "PBEsol+U single point, 2 runs (36 atoms, 24 k-points, spin-polarised): 78 to 81 s each on 4 vCPUs (AMD EPYC).", "PBEsol+U single point (36 atoms, 108 k-points, spin-polarised): 72 s on 16 vCPUs (AMD EPYC).", "PBEsol+U search for the lowest filling of the orbitals (36 atoms, 6 k-points, spin-polarised, light settings): 47 s on 4 vCPUs (AMD EPYC).", "PBEsol+U relaxation (36 atoms, 24 k-points, spin-polarised, 6 steps): 53 s on 16 vCPUs (AMD EPYC).", "PBEsol+U single point with band energies, 2 runs (36 atoms, 108 k-points, spin-polarised): 74 s (bands at 10 k-points) and 1.7 min (bands at 56 k-points) on 16 vCPUs (AMD EPYC).", "PBEsol+U DFPT permittivity and Born charges with their ground state (36 atoms, 56 k-points, 224-point k-mesh for the field's response in a reduced basis, spin-polarised): 19 min on 32 vCPUs (AMD EPYC).", "phono3py and FourPhonon, phonon Boltzmann transport with three-phonon scattering and randomly sampled four-phonon processes, after a fit of force constants to given forces (36 atoms, 117 three-phonon q-points): 13 min on 16 vCPUs (AMD EPYC).", "Together these used 59 vCPU-hours."]}}